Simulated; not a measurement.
{"material": "amorphous Y₃₅Si₃₀B₂₀Al₁₅ oxide", "nominal_atomic_percent": {"Al": 5.66, "B": 7.55, "O": 62.26, "Si": 11.32, "Y": 13.21}, "how_its_cells_were_made": "The learned potential PET-MAD-S 1.6 cooled 6 melts of about 98 atoms (starting temperature 4200 to 4500 K) at 120 K/ps, with its pressure corrected to DFT's, to 45% of their starting temperature, and then to 300 K in a few ps. VASP, in r²SCAN+rVV10 without spin, then relaxed each glass's atoms and volume at 0 K. Springs kept the hot anions from pairing. So fast a quench leaves more disorder than a real glass has, and the composition may really crystallise or unmix.", "cells": 6, "density": {"method": "The volume that VASP's r²SCAN+rVV10 gave after the learned potential's quench.", "known_error": "It was 4% from the measured density (root mean square) in 45 oxide glasses and dense films.", "g_per_cm3": 3.57}, "thermal_conductivity": {"method": "Calculated by the harmonic theory of Allen and Feldman, in r²SCAN+rVV10 without spin, by our plane-wave PAW DFT code. That relaxed each cell's atoms again at its volume, to 0.003 eV/Å, and found its force constants by perturbation theory, at 500 eV and Γ. They were interpolated to 4×4×4 wavevectors, with the long-ranged forces of the Born charges. A mode's diffusivity sums its couplings to the others by the heat flux, and we gave that sum's delta function a Gaussian's standard deviation of 1.4 meV, which is four spacings of the lower half of the modes. The modes have Bose–Einstein statistics, and the structure is frozen at every temperature. Anharmonicity, the long free paths of sound waves, any electrons' heat and a film's interfaces are left out.", "known_error": "It usually reads low, and it failed its check on films. For about 55 bulk oxide glasses at room temperature, it gave a median 0.8 of the measured value, and 0.65 to 1.1 for eight in ten. About a quarter of those were measured as diffusivities, which we multiplied by our own heat capacities. For 19 oxide and nitride films the median was 0.8 too, but that range was 0.5 to 1.6, and it predicted the changes between one laboratory's films no better than assuming none. In–Zn and In–Ga–Zn oxides read 0.45 to 0.75, and no oxide of Hf or Zr could be checked. Other temperatures are nearly unchecked, and the cold values can be much lower still, as Si₃N₄'s was at 100 K.", "numerical_tests": "In tests on three to fourteen oxide cells each, other k-points, a higher cutoff or HSE06 moved the value at 300 K by under 2%. Twice the atoms moved Al₂O₃'s by 2%, and SiO₂'s by −1 ± 8%. VASP's force constants, with our own sum, agreed within 3% in two cells.", "cautions": ["Some of these results are doubtful; see the notes after them."], "at_300_k_w_per_m_k": 0.738, "its_standard_error_over_the_cells": 0.02, "by_cell_at_300_k_w_per_m_k": {"1": 0.783, "2": 0.694, "3": 0.804, "4": 0.76, "5": 0.701, "6": 0.684}, "thermal_diffusivity_at_300_k_mm2_per_s": 0.348, "by_temperature_w_per_m_k": {"100 K": 0.404, "150 K": 0.54, "200 K": 0.63, "250 K": 0.693, "300 K": 0.738, "400 K": 0.797, "500 K": 0.832, "600 K": 0.855}, "notes_on_the_results": {"cautions": ["In cells 1 and 6, some interpolated modes away from Γ are imaginary, and are left out."]}}, "minimum_thermal_conductivity": {"method": "Cahill and Pohl's formula, for comparison, with the speeds of sound from Voigt's averages of VASP's r²SCAN+rVV10 elastic constants. For those a learned potential proposed how the ions follow a strain.", "known_error": "For about 75 oxides and nitrides, the value at 300 K was a median 1.0 times the measured one, and 0.7 to 1.6 for eight in ten. Such cells' Young's moduli average about a fifth under the measured ones, so the speeds are probably a tenth low.", "longitudinal_and_transverse_speeds_km_per_s": [5.66, 3.16], "at_300_k_w_per_m_k": 1.1, "at_high_temperature_w_per_m_k": 1.2}, "thermodynamics": {"method": "Our harmonic sums over the same r²SCAN+rVV10 modes of our DFT code, at constant volume.", "known_error": "They weren't checked against measurements. They leave out anharmonicity, expansion, the glass transition and the configurational entropy.", "heat_capacity_j_per_g_k": {"100 K": 0.231, "150 K": 0.353, "200 K": 0.451, "250 K": 0.53, "300 K": 0.594, "400 K": 0.687, "500 K": 0.748, "600 K": 0.79}, "vibrational_entropy_at_300_k_j_per_k_and_mole_of_atoms": 16.2, "zero_point_energy_mev_per_atom": 92.5}, "vibrations": {"method": "Our sums over the same harmonic r²SCAN+rVV10 modes and Allen–Feldman diffusivities of our DFT code, with the cells pooled. A participation ratio is 1 where all atoms share a mode's energy equally.", "known_error": "They weren't checked against measurements. In four cells of various glasses, VASP's wavenumbers agreed within about 5 cm⁻¹ (root mean square). So small a cell describes the lowest band poorly, and overstates a localised mode's participation ratio.", "columns": ["per cent of the modes", "their mean diffusivity in mm²/s", "per cent of the conductivity at 300 K", "their mean participation ratio at Γ", "per cent of the infrared intensity at Γ, by the Born charges of every cell"], "by_wavenumber_per_cm": {"0 to 100": [6.4, 0.732, 20.6, 0.27, 0.7], "100 to 200": [15.7, 0.489, 32.7, 0.35, 4.1], "200 to 300": [14.5, 0.336, 19.3, 0.41, 6.0], "300 to 400": [11.9, 0.265, 11.2, 0.38, 7.3], "400 to 500": [10.4, 0.238, 7.6, 0.33, 8.8], "500 to 600": [8.4, 0.191, 4.2, 0.28, 7.0], "600 to 700": [6.4, 0.125, 1.7, 0.22, 5.2], "700 to 800": [5.3, 0.1, 0.9, 0.15, 6.7], "800 to 900": [4.9, 0.087, 0.5, 0.11, 9.9], "900 to 1000": [5.8, 0.115, 0.7, 0.11, 12.0], "1000 to 1100": [4.4, 0.14, 0.5, 0.1, 10.2], "1100 to 1200": [1.9, 0.112, 0.1, 0.07, 5.2], "1200 to 1300": [1.3, 0.073, 0.0, 0.04, 5.7], "1300 to 1400": [1.7, 0.106, 0.1, 0.04, 6.5], "1400 to 1500": [0.9, 0.072, 0.0, 0.02, 4.1], "1500 to 1600": [0.1, 0.09, 0.0, 0.02, 0.6]}}, "dielectric_response": {"method": "Perturbation theory in r²SCAN+rVV10 by our DFT code, on a shifted 2×2×2 mesh, with the ions' part from the harmonic modes at Γ. One soft mode can dominate that part in a cell, so these are medians over every cell.", "known_error": "These weren't themselves checked against measurements. In 356 oxide cells both constants were a median 2% above those of a method in VASP, whose static constant erred by about 25% against measured oxides. That one was 1.6 to 1.8 times too high for five of nine films with much La or Zr, and only 0.4 to 0.6 of the four highest measured constants, those of Nb₂O₅, SrTa₂O₆, LaLuO₃ and a bismuth borate.", "electronic_dielectric_constant": 2.92, "static_dielectric_constant": 9.48, "mean_born_charges_e": {"Al": 2.75, "B": 2.25, "O": -1.88, "Si": 3.19, "Y": 3.66}}, "run_times": ["r²SCAN+rVV10 relaxation, perturbation theory with a field and Allen–Feldman sums in our DFT code, 6 runs (98 to 101 atoms): 418 to 504 s each on 16 vCPUs (AMD EPYC, Intel Xeon)."]}